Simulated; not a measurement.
{"formula": "Zn2SnGeN4", "space_group": "Pmn2_1", "property": "quasiparticle band gap", "method": {"name": "G₀W₀ from r²SCAN with the DFT code's correction for the incomplete basis and the self-energy's off-diagonal terms, without phonons or spin–orbit coupling, but for the values that name the coupling", "program": "The DFT code, with the basis correction and the off-diagonal terms from", "known_error": "In our tests on 8 compounds of Zn, G₀W₀ from r²SCAN with the basis correction and the self-energy's diagonal alone missed 4 measured band gaps by 0.3 eV on average (by 11% in the median) and by 0.6 at worst, and was too wide in 3 and too narrow in 1. It lay from 0.13 eV below to 1.20 eV above the 4 measured optical gaps, which excitons can lower, and differed from them by 18% in the median. Spin–orbit coupling was included in those tests. This record also has the off-diagonal terms, which usually narrow the gaps of Zn's oxides. With them and with spin–orbit coupling, in 3 compounds of Zn, G₀W₀ from r²SCAN missed 3 measured band gaps by 0.2 eV on average (by 9% in the median) and by 0.3 at worst, and was too wide in 2 and too narrow in 1."}, "notes": ["For the gap with spin–orbit coupling, each band edge is moved as the coupling moves it in r²SCAN.", "Excitons absorb light below this gap: by some tens of meV in a covalent semiconductor, by up to several tenths of an eV in an oxide, and by 1 to 4 eV where molecular ions or separate groups, such as NO₂⁻ or VO₄³⁻, hold them."], "structure": {"cell": {"a": 6.487, "b": 5.702, "c": 5.335}, "sites": [["Zn", "4b", 0.2492, 0.166, 0], ["Sn", "2a", 0, 0.3411, 0.5004], ["Ge", "2a", 0, 0.672, 0.0017], ["N", "2a", 0, 0.3608, 0.8885], ["N", "2a", 0, 0.6741, 0.3506], ["N", "4b", 0.2339, 0.8284, 0.8833]], "relaxed_in": "r²SCAN", "starting_structure": "a calculated one from the Alexandria database"}, "values": {"band_gap_eV": 2.14, "gap_type": "direct", "valence_top_at": "Γ", "conduction_bottom_at": "Γ", "least_direct_gap_eV": 2.14, "numerical_error_eV": 0.25, "quasiparticle_weight_at_valence_top": 0.76, "quasiparticle_weight_at_conduction_bottom": 0.8, "gap_between_the_same_states_in_r²SCAN_eV": 1.03, "gap_between_the_same_states_with_bare_exchange_eV": 8.7, "band_gap_with_spin_orbit_eV": 2.14, "least_direct_gap_with_spin_orbit_eV": 2.14}, "ground_state": {"method": "r²SCAN", "program": "dft", "energy_above_hull_meV_per_atom": 11, "band_gap_eV": 1.03, "band_gap_with_spin_orbit_eV": 1.03, "magnetic_order": "none"}, "notes_on_the_results": {"notes": ["On 64 k-points, with the screening and the empty bands cut off at 100 eV, G₀W₀'s gap is an unconverged 1.85 eV between the two states that form the edges with the basis correction, but before the bands mix. Extrapolating the mesh, from 32 and 64 points, changes that by +0.06 eV. The DFT code's own correction for the incomplete basis, taken from two further runs on that finer mesh, one without it and one with it and with the program's own choice of bands and screening cutoff, changes it by +0.29 eV. The self-energy's off-diagonal terms, which let the bands mix, are from one more run on that mesh, and change the gap by −0.07 eV. The numerical error is about ±0.25 eV, mostly from the basis. The basis's share of that error isn't measured for this crystal, but is taken as 40% of the correction, and at least 0.25 eV. That of the mixing isn't estimated, and is left out.", "G₀W₀ more than doubles r²SCAN's gap, so it depends more than usual on that start. In our tests on 14 such crystals (with an extrapolated basis), a start from HSE06 gave 0.1 to 1.3 eV more, with a median of 0.45.", "Where r²SCAN mixes Zn's filled 3d levels into the valence top, the off-diagonal terms can undo part of that and raise the top, though no second code has checked by how much.", "The weights Z, the gaps between the same states and any remark on the bands' order are for the states before they mix.", "The compact d levels of Zn converge very slowly with the basis in GW, so where they form a band edge, the gap rests on the DFT code's correction for that basis, and may be off by a few tenths of an eV. Its accuracy isn't established for Zn, where the error may be larger.", "Spin–orbit coupling changes r²SCAN's gap by under 0.02 eV.", "The quasiparticle equation is linearised, but for the off-diagonal terms' effect, which is the difference between its roots with and without them. The weights Z are from the runs without the basis correction.", "The DFT code gives the quasiparticle levels and their correction for the basis, and our own scripts extrapolate them in k-points and interpolate them onto a denser mesh of k-points."]}, "run_times": {"this_property": ["G₀W₀@r²SCAN quasiparticle energies with their ground state (16 atoms, 32 k-points, 520 bands, 100 eV screening cutoff): 88 s on 4 vCPUs (AMD EPYC).", "G₀W₀@r²SCAN quasiparticle energies with their ground state (16 atoms, 64 k-points, 520 bands, 100 eV screening cutoff): 53 s on 16 vCPUs (AMD EPYC).", "G₀W₀@r²SCAN quasiparticle energies without the basis correction, with their ground state (16 atoms, 64 k-points, 520 bands, 100 eV screening cutoff): 6.9 min on 4 vCPUs (Intel Xeon).", "G₀W₀@r²SCAN quasiparticle energies with the basis correction, with their ground state (16 atoms, 64 k-points, 344 bands, 100 eV screening cutoff): 6.1 min on 4 vCPUs (Intel Xeon).", "G₀W₀@r²SCAN quasiparticle energies with the basis correction and off-diagonal terms, with their ground state (16 atoms, 64 k-points, 344 bands, 100 eV screening cutoff): 12 min on 4 vCPUs (Intel Xeon).", "r²SCAN+SOC single point with band energies (16 atoms, 48 k-points, with a search for the band edges over many further k-points): 19 s on 16 vCPUs (AMD EPYC).", "Together these used 2.0 vCPU-hours."]}}